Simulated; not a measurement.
{"formula": "ZrNiAl", "space_group": "P-62m", "property": "electron–phonon coupling and superconductivity", "method": {"name": "An attempt at harmonic phonons and their coupling to the electrons by linear response in r²SCAN, without spin–orbit coupling", "program": "dft", "known_error": "In our tests, several metals that have been made had an imaginary phonon in PBEsol, and of the 48 that didn't, three had one in r²SCAN."}, "structure": {"cell": {"a": 6.882, "c": 3.475}, "sites": [["Zr", "3f", 0.4093, 0, 0], ["Ni", "1a", 0, 0, 0], ["Ni", "2d", "1/3", "2/3", 0.5], ["Al", "3g", 0.7521, 0, 0.5]], "relaxed_in": "r²SCAN", "starting_structure": "a calculated one from the Materials Project"}, "values": {"electron_phonon_coupling_lambda": null, "superconducting_temperature_K": null}, "ground_state": {"method": "r²SCAN", "program": "dft", "energy_above_hull_meV_per_atom": 0, "magnetic_order": "none"}, "notes_on_the_results": {"notes": ["No value is given. In r²SCAN it has an imaginary harmonic phonon, of 5.9i meV at q = (0.5, 0, 0.5) in the reciprocal axes of the cell that is given. The crystal may distort, or be held by its atoms' own motion, or the functional may be wrong. In that phonon, Ni has 65% of the atoms' mean square displacement, Zr 23% and Al 12%. That displacement is 73% along c and 27% in the plane of a and b. Of the mean square motion between Ni and its nearest neighbours (Al and Zr), 8% is along the bonds and the rest across them."]}, "run_times": {"this_property": ["r²SCAN single point, 2 runs (9 atoms): 7 s (112 k-points) and 17 s (686 k-points) on 4 vCPUs (AMD EPYC).", "r²SCAN relaxation (9 atoms, 396 k-points, 3 steps): 54 s on 4 vCPUs (Intel Xeon).", "r²SCAN DFPT electron–phonon coupling with its ground state, Boltzmann resistivity and Eliashberg equations, stopped early after an imaginary phonon (9 atoms, 128 k-points, 16-point q-mesh): 2.7 min on 16 vCPUs (AMD EPYC).", "Together these used 48 vCPU-minutes."]}}